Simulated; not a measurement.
{"formula": "La6Bi3SbAs2", "space_group": "C2/m", "property": "relaxed structure and formation energy", "method": {"name": "r²SCAN+rVV10", "program": "dft"}, "notes": ["A learned potential took the relaxation's first steps, and DFT finished it. No distortion of lower symmetry was looked for, except any that an order of spins or orbitals brings, so the crystal may be unstable against one.", "The values with spin–orbit coupling rest on a further run, with no atom moved. All the others leave it out.", "The hull is built from a list of measured and predicted phases of these elements, in the same method. Most of those were relaxed by a learned potential and then loosely by DFT, which in a few left the potential's cell as it was.", "Without spin–orbit coupling, which lowers free atoms of Tl, Pb, Bi and Po, the cohesive energy is too high.", "The states at the Fermi level are averaged over about 0.1 eV.", "A label such as La1 counts that element's sites, in the structure's order.", "Our list of phases has no other structure of this formula, so none was compared."], "values": {"formation_energy_eV_per_atom": -1.494, "energy_above_hull_meV_per_atom": 23, "cohesive_energy_eV_per_atom": 4.99, "band_gap_eV": 0.0, "states_at_fermi_level_per_eV_per_atom": 0.08, "unenhanced_sommerfeld_coefficient_mJ_per_K2_per_mol_of_atoms": 0.18, "density_g_per_cm3": 7.12, "volume_Å3_per_atom": 33.67, "magnetic_order": "none", "formation_energy_with_spin_orbit_eV_per_atom": -1.494, "band_gap_with_spin_orbit_eV": 0.0, "states_at_fermi_level_with_spin_orbit_per_eV_per_atom": 0.14, "dimensions_of_bonding": 3, "is_polar": false, "nearest_neighbours_Å": {"La–As": 3.11, "La–Sb": 3.22, "La–Bi": 3.25}, "neighbours": {"La1": "2 As at 3.15 Å, 1 Sb at 3.24 Å and 3 Bi (1 at 3.25 and 2 at 3.32 Å)", "La2": "3 As (1 at 3.11 and 2 at 3.14 Å) and 3 Bi (2 at 3.31 and 1 at 3.32 Å)", "La3": "1 As at 3.14 Å, 2 Sb at 3.22 Å and 3 Bi (2 at 3.25 and 1 at 3.30 Å)", "Bi1": "6 La (4 at 3.25 and 2 at 3.32 Å) [octahedron, angles 86 to 94°]", "Bi2": "6 La at 3.25 to 3.32 Å [octahedron, angles 86 to 93°]", "Sb": "6 La (4 at 3.22 and 2 at 3.24 Å) [octahedron, angles 87 to 93°]", "As": "6 La (1 at 3.11, 3 at 3.14 and 2 at 3.15 Å) [AsLa₆ octahedron]"}, "lowest_mixture_of_other_formulas": [{"formula": "LaBi", "space_group": "Fm-3m", "share_of_atoms": 0.5, "formation_energy_eV_per_atom": -1.305, "structure_is_from": "the Materials Project"}, {"formula": "LaAs", "space_group": "Fm-3m", "share_of_atoms": 0.333, "formation_energy_eV_per_atom": -1.834, "structure_is_from": "the Materials Project"}, {"formula": "LaSb", "space_group": "Fm-3m", "share_of_atoms": 0.167, "formation_energy_eV_per_atom": -1.52, "structure_is_from": "the Materials Project"}], "energy_above_that_mixture_meV_per_atom": 23}, "structure": {"cell": {"a": 19.919, "b": 4.556, "c": 9.159, "beta": 103.54}, "sites": [["La", "4i", 0.1673, 0, 0.5967], ["La", "4i", 0.1712, 0, 0.0731], ["La", "4i", 0.4942, 0, 0.2491], ["Bi", "2a", 0, 0, 0], ["Bi", "4i", 0.3352, 0, 0.6679], ["Sb", "2c", 0, 0, 0.5], ["As", "4i", 0.3319, 0, 0.1646]], "relaxed_in": "r²SCAN+rVV10", "before_relaxation": {"source": "a calculated one from the Alexandria database", "space_group": "C2/m", "cell": {"a": 19.987, "b": 4.57, "c": 9.19, "beta": 103.63}, "sites": [["La", "4i", 0.1673, 0, 0.5975], ["La", "4i", 0.1715, 0, 0.0722], ["La", "4i", 0.4935, 0, 0.2495], ["Bi", "2a", 0, 0, 0], ["Bi", "4i", 0.3356, 0, 0.6682], ["Sb", "2c", 0, 0, 0.5], ["As", "4i", 0.3319, 0, 0.1649]]}}, "notes_on_the_results": {"notes": ["Through its 2 As, La1 shares an edge with 1 La, and corners with 8 La (La–As–La 90 to 179°). Through its 3 As, La2 shares edges with 3 La, and corners with 9 La (La–As–La 91 to 179°). Through its 1 As, La3 shares corners with 5 La (La–As–La 90 to 179°). That count leaves out Bi and Sb.", "The formation energy is relative to double hcp La, rhombohedral Bi, rhombohedral Sb and grey As.", "No lower state came from starting with parallel spins.", "It has no gap, as the valence and conduction bands overlap, by at least 0.27 eV.", "With spin–orbit coupling it has no gap, as the valence and conduction bands overlap by at least 0.30 eV. Without it there is none, as they overlap by at least 0.27 eV. The two overlaps come from different k-points, so a change in them needn't all be the coupling's."], "on_the_method": {"known_error": "On compounds with a large volume per atom in our tests, it missed measured formation enthalpies by 0.06 eV per atom and volumes by 1.7% on average. Its competing phases and elements may have used any of our builds. Put on one zero, their energies agreed within 0.13 meV per atom in nine of ten, but about one magnetic run in fifty ended in another state."}}, "run_times": {"relaxation_and_ground_state": ["The learned potential PET-MAD, first guess at the structure, which DFT may not use (12 atoms): 9 s on 4 vCPUs (AMD EPYC).", "r²SCAN+rVV10 single point (12 atoms, 24 k-points, spin-polarised): 56 s on 4 vCPUs (Intel Xeon).", "r²SCAN+rVV10 single point, 4 runs (12 atoms): from 7 s (96 k-points, light settings) to 22 s (96 k-points, spin-polarised, light settings) on 16 vCPUs, summing to 63 s.", "r²SCAN+rVV10 relaxation (12 atoms, 96 k-points, 5 steps): 28 s on 16 vCPUs (Intel Xeon).", "r²SCAN+rVV10 single point with band energies, 3 runs (12 atoms, 135 k-points): from 17 s (bands at 178 k-points) to 23 s (bands at 11 k-points) on 16 vCPUs, summing to 61 s.", "r²SCAN+rVV10 single point with density of states (12 atoms, 80 k-points, 640-point k-mesh for the density of states): 42 s on 16 vCPUs (Intel Xeon).", "r²SCAN+rVV10+SOC single point with density of states (12 atoms, 80 k-points, 640-point k-mesh for the density of states): 2.9 min on 16 vCPUs (Intel Xeon).", "r²SCAN+rVV10+SOC single point with band energies (12 atoms, 80 k-points, bands at 12 k-points): 82 s on 16 vCPUs (Intel Xeon).", "Together these used 2.1 vCPU-hours."]}}